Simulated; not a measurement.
{"formula": "YNb0.1Ta0.9O4", "space_group": "C2/c", "property": "random alloy", "of": {"alloy": "YNb1-xTaxO4", "x": 0.9}, "method": {"name": "r²SCAN on a special quasirandom cell of 120 atoms, at 0 K and without the entropy of mixing; the gap is HSE06's without spin–orbit coupling, self-consistent on one k-point, plus what a dense mesh adds in the end members, and with degenerate band edges averaged", "program": "The DFT code, and icet 4.0 for the arrangement"}, "notes": ["In our tests two codes' mixing energies differed by up to 1.3 meV per atom, which here would be 0.09 eV in the interaction parameter.", "The cell holds only 2 Nb atoms, so it is a rough stand-in for a random alloy.", "The distances are means over each shared site's 4 nearest atoms.", "Our list of phases has no other structure of this formula, so none was compared.", "Coordinates of k are in the reciprocal axes of the conventional cell."], "caution": "Some of these results are doubtful; see the notes after them.", "structure": {"cell": {"a": 6.997, "b": 10.967, "c": 5.062, "beta": 130.75}, "sites": [["Y", "4e", 0, 0.1311, 0.25], [{"Nb": 0.1, "Ta": 0.9}, "4e", 0, 0.6024, 0.25], ["O", "8f", 0.1577, 0.2902, 0.6608], ["O", "8f", 0.243, 0.4685, 0.211]], "relaxed_in": "r²SCAN", "starting_structure": "one between the relaxed YNbO4 and YTaO4, both begun in the structure of YNbO4, which is a measured one from the Crystallography Open Database"}, "values": {"band_gap_eV": 5.47, "band_gap_with_spin_orbit_eV": 5.46, "gap_type": null, "bowing_at_this_x_eV": null, "end_members_gaps_in_this_structure_eV": {"YNbO4": 5.24, "YTaO4": 5.77}, "mixing_energy_meV_per_atom": 0.1, "interaction_parameter_eV_per_shared_site": 0.006, "formation_energy_eV_per_atom": -3.549, "density_g_per_cm3": 7.34, "volume_Å3_per_atom": 12.26, "volume_above_vegards_law_percent": 0.0, "mean_nearest_neighbour_distances_Å": {"Nb–O": 1.89, "Ta–O": 1.9}}, "ground_state": {"method": "r²SCAN", "program": "dft", "energy_above_hull_meV_per_atom": 4}, "notes_on_the_results": {"notes": ["The conduction bottom has only 45% of its weight near k = (0.11, 0.01, 0.38), unlike an end member's, so the gap counts as neither direct nor indirect. It may be narrower in a larger cell.", "The bowing has no value, since a band edge is unlike the end members'. Taken as they stand, the gaps would give 2.84 eV.", "Among measured and predicted phases the hull is of YTaO4 (P2/c) and YNbO4 (C2/c), and lies 4 meV per atom below the end members in this structure, from which the mixing energy is taken.", "The structure is the supercell's average, in YNbO4's symmetry, and the atoms lie up to 0.04 Å from its sites. A learned potential took the relaxation's first steps, and DFT finished it.", "The formation energy is relative to hcp Y (ferromagnetic in r²SCAN, unlike the real metal; the moments lower it by about 40 meV per atom), bcc Nb, bcc Ta and O₂ molecules."], "on_the_method": {"known_error": "In our tests on 35 oxides of early transition metals to which it gave over 4 eV, HSE06's gap was always wider than the measured one, mostly an edge of absorption, by 1.0 eV on average."}}, "run_times": {"this_property": ["The learned potential PET-MAD, first guess at the structure, which DFT may not use, 2 runs (12 atoms): 12 to 15 s each on 4 vCPUs (AMD EPYC).", "r²SCAN single point, 6 runs (12 atoms): from 10 s to 17 s (both of those: 75 k-points, spin-polarised) on 4 vCPUs, summing to 79 s.", "r²SCAN relaxation, 2 runs (12 atoms, 75 k-points): 10 s (6 steps) and 12 s (5 steps) on 4 vCPUs (AMD EPYC).", "r²SCAN relaxation (120 atoms, 2×2×2 k-mesh, 5 steps): 77 s on 16 vCPUs (AMD EPYC).", "r²SCAN single point with band energies, 7 runs (12 atoms): from 4 s to 10 s (both of those: 75 k-points, bands at 27 k-points) on 4 vCPUs (AMD EPYC), summing to 52 s.", "r²SCAN single point with band energies, 2 runs: 6 s (12 atoms, 75 k-points, bands at 110 k-points) and 54 s (120 atoms, 1 k-point, bands at 10 k-points) on 16 vCPUs (AMD EPYC).", "The learned potential PET-MAD, relaxations of the shaken end members, with the choice of their supercell (120 atoms): 63 s on 4 vCPUs (AMD EPYC).", "HSE06 single point with band energies, 4 runs (12 atoms, bands at 6 k-points): from 14 s (45 k-points) to 19 s (10 k-points) on 16 vCPUs (AMD EPYC), summing to 66 s.", "icet and the learned potential PET-MAD, search for a special quasirandom structure, and its relaxation to start DFT from (120 atoms): 39 s on 4 vCPUs (AMD EPYC).", "r²SCAN+SOC single point with band energies, 2 runs (12 atoms, 10 k-points, bands at 6 k-points): 12 to 13 s each on 4 vCPUs (AMD EPYC).", "HSE06 single point with unfolded bands (120 atoms, 1 k-point, bands at 6 k-points): 40 min on 16 vCPUs (AMD EPYC).", "Together these used 12 vCPU-hours.", "Its runs, timed or not, include those on its pure end members."]}}